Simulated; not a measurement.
{"formula": "Ni", "space_group": "Fm-3m", "property": "relaxed structure and ground state", "method": {"name": "RPBE", "program": "dft", "in_general": "The crystal is relaxed with density functional theory in a plane-wave PAW code, using RPBE, a GGA functional, with spin. DFT starts from a learned potential's guess (PET-MAD or PET-OMat) where that lies near the starting structure, and from the starting structure too where the guess goes far. A few collinear magnetic orders are tried wherever a moment survives, and the relaxation keeps the starting symmetry unless such an order lowers it. All this is at 0 K, for perfectly ordered crystals, without zero-point energy, spin–orbit coupling, a Hubbard U or long-range dispersion forces."}, "values": {"volume_Å3_per_atom": 11.21, "density_g_per_cm3": 8.69, "formation_energy_eV_per_atom": 0.0, "band_gap_eV": 0.0, "magnetic_order": "ferromagnetic", "net_spin_moment_μB_per_formula_unit": 0.66, "largest_atomic_spin_moment_μB": 0.71}, "structure": {"cell": {"a": 3.553}, "sites": [["Ni", "4a", 0, 0, 0]], "relaxed_in": "RPBE", "starting_structure": "a measured one from the Crystallography Open Database", "before_relaxation": {"space_group": "Fm-3m", "cell": {"a": 3.524}, "sites": [["Ni", "4a", 0, 0, 0]]}}, "measured": ["Measured at 293 K: a = 3.524 Å (Suh et al., Journal of Materials Science, 1988; COD 9013024). The relaxed volume is 2.5% larger."], "notes_on_the_results": {"notes": ["Relaxed Ni: space group Fm-3m, 1 atom in the primitive cell, 11.21 Å³ per atom, 8.69 g/cm³", "Neighbours: Ni has 12 Ni at 2.51 Å [cuboctahedron].", "Formation energy: 0.000 eV per atom, from ferromagnetic fcc Ni (space group Fm-3m).", "Magnetism: ferromagnetic, with a net moment of 0.66 μB per formula unit (μ₀M = 0.690 T). The moments within atomic spheres, whose radii are about 0.4 of each atom's shortest bond and so grow with it, are Ni 0.71 μB.", "This is the lowest state found from eight collinear starts. On the structure relaxed from parallel spins, rougher runs with fewer k-points give the states these energies in meV per Ni, by the share of Ni–Ni pairs that are opposed: parallel, 0; 1/4 at 2.51 Å (0.5 μB on Ni), +47; half at 2.51 Å (0.3 μB on Ni), +60; 1/3 at 2.51 Å (0.4 μB on Ni), +60. With each relaxed and with the full k-points, the best other state of short period lies 59 meV per Ni higher. An order that turns over less often, as with two layers up and two down, or unevenly, as with one spin in four, lies closer to parallel spins, at +47 meV per Ni in the rougher runs, but isn't counted as the best other state. The list leaves out further states, from +63 up.", "Band gap (RPBE): none, so it is a metal. The density of states at the Fermi level, averaged over about 0.1 eV, is 1.72 per eV per atom. Its spin polarisation is 80%, in favour of the minority spin."]}, "run_times": {"this_calculation": ["RPBE single point, 12 runs: from 1 s (1 atom, 9×9×9 k-mesh, spin-polarised) to 11 s (4 atoms, 1,728 k-points, spin-polarised, light settings) on 4 vCPUs, summing to 50 s.", "RPBE single point (4 atoms, 1,728 k-points, spin-polarised, light settings): 14 s on 16 vCPUs (AMD EPYC).", "RPBE relaxation, 2 runs (1 atom, spin-polarised): 10 s (26×26×26 k-mesh, 4 steps) and 17 s (20×20×20 k-mesh, 5 steps) on 4 vCPUs.", "RPBE relaxation (2 atoms, 8,788 k-points, spin-polarised, 5 steps): 17 s on 16 vCPUs (Intel Xeon).", "RPBE single point with band energies (1 atom, 26×26×26 k-mesh, bands at 515 k-points, spin-polarised): 4 s on 4 vCPUs (AMD EPYC).", "Together these used 14 vCPU-minutes."]}}